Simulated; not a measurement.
{"material": "amorphous SiO₂/largely crystalline HfO₂ with an oxide layer of 50% Mg and 50% W, at 3.6×10¹⁴ cations/cm²", "family": "thinner and thicker dipole layers between amorphous silica and largely crystalline hafnia", "design": {"dopant": "Mg", "codopant": "W", "share": 50, "cations": 4}, "added_cations_1e14_per_cm2": {"Mg": 1.81, "W": 1.81}, "method": "Learned potentials made this structure. NEP89 quenched the two films, and PET-MAD relaxed them, and then, with every mass set to 25 u, melted the middle of the stack at 5000 K, held it at 3200 K for 4.5 ps, cooled it to 1400 K in 9 ps and then to 100 K, and relaxed it. r²SCAN at 500 eV (PAW, Γ point, dipole correction) then relaxed it for up to 12 steps, towards 0.12 eV/Å. Atoms tagged 0 stayed where the potentials put them, and those tagged 2 moved as one body. The undoped stacks' and crystalline oxides' values were calculated beforehand in the DFT code, with the same PAW files. A threshold shift is the vacuum step of a blank, which is the same stack with a layer of HfO₂, less this stack's. The blank's layer has as many cations as this one. What HSE06 adds to the blank is taken from a blank with eight. No cell was tested for whether bonds still join the silica to the hafnia.", "check_against_measurements": "At this dose the method failed its check. With La, Al and Y, mean shifts from the blank were 0.165 V off, where predicting no shift gives 0.166, though the three came out in the measured order. From the stack with no layer, which wasn't the check's zero, they were 0.05 V off. The measured values were interpolated or scaled from other doses, and the other elements and quantities are unchecked at this one. Measured with Mg alone, in other stacks: −0.2 V (Ritzenthaler et al., ICICDT 2015) and −0.5 V (Sato et al., VLSI Symposium 2008), both at unknown doses. No measured shift was compared for W.", "limits": "There is no silicon channel, gate metal or fixed charge, and the layer was put at the interface by hand. The potentials have no explicit long-range electrostatics. PET-MAD's energies favour large dipoles more than r²SCAN's do, so it probably exaggerates differences between layers. The slab's free faces can set its gap. The melt's height is fixed by an assumed volume for each oxide, which the added thickness mostly repeats.", "note": "This is one small glass. Its step scatters from glass to glass by 0.6 to 1.2 V, depending on the layer, so only the mean of many is a prediction. A state's shares are as the DFT code divides it among the atoms, and another division would give other shares.", "zero_of_the_shifts": "The blank only adds HfO₂ to HfO₂, which should shift nothing, yet its vacuum step lies 0.21 ± 0.05 V from that of the stack with no layer, for an unknown cause. So the zero of these shifts is unsure by about that much, and those from the blank were mostly more negative than the measured ones.", "threshold_shift_of_all_cells_V": {"mean": -0.209, "standard_error": 0.069, "cells": 128, "mean_from_the_stack_with_no_layer": 0.004}, "r2SCAN": {"vacuum_step_hafnia_less_silica_eV": -1.785, "slab_gap_eV": 3.09, "highest_filled_state_shares": {"Si": 0.03, "O": 0.96, "Hf": 0.0, "W": 0.0, "Mg": 0.01}, "lowest_empty_state_shares": {"Si": 0.03, "O": 0.38, "Hf": 0.05, "W": 0.53, "Mg": 0.01}, "threshold_shift_V": 0.633, "largest_force_left_eV_per_angstrom": 0.061, "dopants": {"Mg": {"effective_coordination_number": 4.38, "oxygen_bond_angstrom": 2.023, "share_of_its_oxygens_on_Si": 0.2, "share_of_its_oxygens_on_Hf": 0.8}, "W": {"effective_coordination_number": 5.27, "oxygen_bond_angstrom": 1.876, "share_of_its_oxygens_on_Si": 0.55, "share_of_its_oxygens_on_Hf": 0.36}}, "Si_O_Si_bridges": 40, "oxygens_on_one_Si": 15, "O_O_bonds": 0}, "structure_from_the_learned_potentials": {"cell_angstrom": [10.5, 10.5, 28.0], "elements": "Si O O O O Si O Si O O O O O O O O Si O O O O Si Si O Si Si Si Si O O O O O O O O O Si O O O Si Si O O O Si O Si Si Si Si O O Si O O O O O O O Si Si O O Si Si O Si O O Hf O O O Hf O O Hf O Hf Hf Hf O O O Hf Hf Hf O O O O O O O O O O O Hf O Hf Hf O O O Hf Hf O Hf O Hf O O O O O Hf Hf O O O O O Hf O O O O Hf Hf O Hf O O O O O O O Hf Hf O O O O W O O O W Mg Mg O", "tags": "111110011001101000000000011101110111111111001001100110110110101100000001212111111121211212121212122122221121111111212222212221112212211122221222111111111111", "positions_angstrom": [[10.383, 2.566, 14.381], [5.582, 3.655, 11.224], [8.241, 10.428, 12.622], [2.184, 7.646, 11.707], [4.161, 0.199, 10.487], [8.188, 0.898, 6.919], [1.486, 5.811, 5.27], [2.683, 0.424, 11.102], [0.022, 9.048, 12.604], [5.612, 6.841, 7.266], [10.018, 4.666, 8.529], [8.989, 5.578, 12.486], [0.882, 7.002, 14.122], [2.063, 1.444, 7.89], [8.864, 9.115, 10.438], [3.98, 1.221, 5.941], [5.26, 0.381, 6.512], [0.76, 6.857, 7.585], [5.217, 0.581, 8.112], [10.128, 4.132, 6.023], [8.543, 2.496, 7.245], [6.962, 6.324, 8.065], [1.515, 7.2, 6.179], [6.756, 0.891, 6.107], [4.861, 9.972, 9.22], [2.41, 6.158, 11.147], [0.417, 2.16, 11.302], [10.404, 4.795, 12.324], [9.312, 0.175, 5.944], [2.033, 1.933, 11.264], [6.435, 6.069, 11.924], [1.424, 5.306, 12.143], [3.102, 7.544, 6.393], [8.047, 10.054, 15.235], [4.267, 1.82, 12.933], [1.091, 2.27, 15.391], [6.269, 9.403, 9.834], [0.204, 5.779, 14.942], [1.758, 10.265, 9.927], [10.453, 1.515, 9.82], [6.29, 5.552, 9.389], [5.49, 2.8, 12.64], [1.259, 4.335, 5.983], [4.125, 8.691, 8.527], [1.689, 5.863, 9.741], [7.865, 5.227, 7.199], [2.407, 1.551, 6.259], [8.109, 7.941, 12.692], [7.634, 6.441, 12.929], [0.943, 5.465, 8.406], [9.067, 4.085, 7.278], [7.759, 9.165, 9.247], [6.832, 1.901, 12.893], [0.387, 9.993, 7.809], [9.005, 9.117, 12.058], [0.096, 4.287, 13.939], [1.448, 0.438, 5.563], [10.256, 3.644, 11.22], [5.49, 4.006, 13.78], [7.754, 7.709, 8.498], [0.004, 1.834, 12.9], [8.077, 10.421, 8.264], [5.556, 5.242, 10.834], [4.772, 4.305, 15.19], [0.643, 8.482, 5.626], [5.111, 9.277, 6.187], [0.287, 9.986, 6.186], [4.492, 8.036, 7.071], [2.027, 2.975, 5.526], [0.948, 0.635, 8.81], [1.867, 4.512, 7.486], [3.696, 3.133, 15.509], [8.544, 9.694, 21.192], [1.125, 5.286, 16.14], [4.663, 9.687, 22.678], [8.404, 4.421, 17.164], [9.922, 1.124, 18.589], [3.452, 8.04, 13.847], [5.996, 2.545, 18.198], [5.03, 7.577, 14.931], [2.44, 10.144, 12.505], [5.03, 7.923, 18.436], [0.709, 0.932, 22.289], [2.286, 6.306, 17.464], [7.429, 0.945, 20.909], [8.748, 6.188, 19.142], [9.188, 6.067, 15.284], [5.96, 0.94, 22.302], [7.584, 6.254, 16.511], [3.301, 6.178, 21.198], [3.66, 7.942, 16.791], [1.854, 9.68, 22.716], [3.221, 4.454, 17.558], [4.663, 6.181, 22.68], [3.575, 6.434, 19.061], [1.855, 6.177, 22.716], [8.396, 1.044, 17.321], [7.108, 6.193, 22.73], [1.858, 2.678, 22.716], [5.968, 4.334, 16.346], [4.713, 4.437, 20.714], [0.711, 7.93, 22.293], [4.709, 0.935, 20.717], [0.71, 4.43, 22.292], [2.29, 2.583, 17.045], [8.908, 2.529, 15.026], [4.666, 2.689, 22.671], [8.805, 2.75, 19.181], [7.503, 2.646, 16.544], [9.961, 7.768, 18.634], [3.653, 0.816, 16.742], [2.326, 9.658, 16.992], [6.044, 6.073, 18.34], [9.831, 4.464, 18.63], [9.956, 0.944, 20.705], [1.15, 0.588, 17.685], [9.96, 7.939, 20.709], [4.713, 7.93, 20.72], [9.913, 9.694, 22.663], [5.96, 4.44, 22.304], [8.546, 6.193, 21.198], [1.731, 9.489, 15.024], [7.431, 7.942, 20.912], [7.109, 2.691, 22.724], [7.106, 9.691, 22.721], [9.184, 9.688, 19.014], [4.983, 4.356, 18.51], [6.07, 9.756, 18.399], [2.182, 0.93, 20.901], [9.914, 6.188, 22.671], [6.23, 1.483, 15.375], [8.544, 2.694, 21.193], [3.299, 9.681, 21.199], [3.471, 2.441, 18.993], [4.81, 0.865, 18.58], [0.746, 5.991, 18.707], [9.958, 4.442, 20.708], [2.187, 7.928, 20.908], [7.431, 4.447, 20.914], [2.183, 4.429, 20.903], [1.126, 8.15, 17.535], [9.917, 2.69, 22.665], [5.962, 7.937, 22.307], [3.299, 2.682, 21.194], [6.838, 6.518, 14.415], [3.984, 5.74, 10.988], [4.168, 5.809, 15.227], [8.63, 7.832, 17.168], [7.028, 0.302, 14.016], [0.63, 3.006, 18.134], [6.152, 7.87, 16.568], [5.677, 9.622, 14.023], [1.761, 8.606, 13.363], [7.724, 9.616, 17.215], [4.221, 1.378, 14.809], [3.502, 9.648, 18.917]]}, "structure_after_r2SCAN": {"cell_angstrom": [10.5, 10.5, 28.0], "elements": "Si O O O O Si O Si O O O O O O O O Si O O O O Si Si O Si Si Si Si O O O O O O O O O Si O O O Si Si O O O Si O Si Si Si Si O O Si O O O O O O O Si Si O O Si Si O Si O O Hf O O O Hf O O Hf O Hf Hf Hf O O O Hf Hf Hf O O O O O O O O O O O Hf O Hf Hf O O O Hf Hf O Hf O Hf O O O O O Hf Hf O O O O O Hf O O O O Hf Hf O Hf O O O O O O O Hf Hf O O O O W O O O W Mg Mg O", "tags": "111110011001101000000000011101110111111111001001100110110110101100000001212111111121211212121212122122221121111111212222212221112212211122221222111111111111", "positions_angstrom": [[10.543, 2.571, 14.217], [5.684, 3.647, 11.067], [8.394, 10.464, 12.405], [2.308, 7.694, 11.586], [4.188, 0.221, 10.466], [8.188, 0.898, 6.919], [1.486, 5.811, 5.27], [2.722, 0.489, 11.05], [0.137, 8.999, 12.516], [5.612, 6.841, 7.266], [10.018, 4.666, 8.529], [9.145, 5.626, 12.347], [1.142, 6.991, 14.044], [2.063, 1.444, 7.89], [8.963, 9.061, 10.334], [3.98, 1.221, 5.941], [5.26, 0.381, 6.512], [0.76, 6.857, 7.585], [5.217, 0.581, 8.112], [10.128, 4.132, 6.023], [8.543, 2.496, 7.245], [6.962, 6.324, 8.065], [1.515, 7.2, 6.179], [6.756, 0.891, 6.107], [4.861, 9.972, 9.22], [2.526, 6.192, 11.062], [0.483, 2.2, 11.186], [10.544, 4.83, 12.198], [9.312, 0.175, 5.944], [2.104, 2.009, 11.13], [6.56, 6.065, 11.831], [1.564, 5.341, 12.069], [3.102, 7.544, 6.393], [8.296, 10.105, 14.986], [4.431, 1.809, 12.746], [1.254, 2.247, 15.202], [6.283, 9.402, 9.834], [0.419, 5.753, 14.795], [1.765, 10.283, 9.93], [10.445, 1.521, 9.774], [6.324, 5.534, 9.34], [5.648, 2.791, 12.466], [1.259, 4.335, 5.983], [4.125, 8.691, 8.527], [1.766, 5.876, 9.689], [7.865, 5.227, 7.199], [2.407, 1.551, 6.259], [8.203, 7.965, 12.599], [7.779, 6.446, 12.806], [0.943, 5.465, 8.406], [9.067, 4.085, 7.278], [7.77, 9.161, 9.231], [7.016, 1.935, 12.707], [0.387, 9.993, 7.809], [9.132, 9.104, 11.943], [0.253, 4.286, 13.791], [1.448, 0.438, 5.563], [10.38, 3.698, 11.091], [5.664, 4.008, 13.588], [7.754, 7.709, 8.498], [0.095, 1.836, 12.751], [8.077, 10.421, 8.264], [5.638, 5.241, 10.776], [4.932, 4.312, 14.984], [0.643, 8.482, 5.626], [5.111, 9.277, 6.187], [0.287, 9.986, 6.186], [4.492, 8.036, 7.071], [2.027, 2.975, 5.526], [0.948, 0.635, 8.81], [1.867, 4.512, 7.486], [3.853, 3.132, 15.259], [8.851, 9.707, 20.905], [1.302, 5.196, 15.997], [4.97, 9.7, 22.391], [8.595, 4.437, 16.931], [10.184, 1.15, 18.321], [3.638, 8.107, 13.671], [6.272, 2.548, 18.013], [5.202, 7.603, 14.745], [2.499, 10.23, 12.462], [5.307, 7.954, 18.186], [1.016, 0.946, 22.002], [2.546, 6.308, 17.21], [7.736, 0.958, 20.622], [9.015, 6.212, 18.838], [9.414, 6.092, 15.109], [6.268, 0.953, 22.015], [7.824, 6.313, 16.34], [3.608, 6.191, 20.911], [3.924, 7.966, 16.542], [2.162, 9.693, 22.429], [3.45, 4.452, 17.331], [4.971, 6.195, 22.393], [3.857, 6.435, 18.777], [2.163, 6.191, 22.43], [8.647, 1.057, 17.075], [7.416, 6.207, 22.443], [2.166, 2.692, 22.429], [6.1, 4.299, 16.163], [5.021, 4.451, 20.428], [1.019, 7.944, 22.006], [5.017, 0.948, 20.43], [1.018, 4.444, 22.005], [2.522, 2.583, 16.813], [9.066, 2.556, 14.833], [4.974, 2.703, 22.384], [9.07, 2.78, 18.895], [7.707, 2.665, 16.359], [10.235, 7.795, 18.36], [3.917, 0.813, 16.502], [2.591, 9.674, 16.794], [6.315, 6.102, 18.09], [10.105, 4.488, 18.331], [10.264, 0.958, 20.418], [1.442, 0.61, 17.487], [10.268, 7.952, 20.422], [5.021, 7.943, 20.433], [10.221, 9.707, 22.376], [6.267, 4.453, 22.017], [8.854, 6.207, 20.911], [1.884, 9.496, 14.893], [7.739, 7.955, 20.625], [7.416, 2.704, 22.437], [7.413, 9.704, 22.434], [9.459, 9.707, 18.752], [5.231, 4.374, 18.23], [6.349, 9.784, 18.166], [2.49, 0.943, 20.614], [10.222, 6.201, 22.384], [6.424, 1.492, 15.2], [8.852, 2.708, 20.906], [3.607, 9.694, 20.912], [3.751, 2.453, 18.727], [5.096, 0.883, 18.311], [1.021, 6.012, 18.472], [10.265, 4.455, 20.422], [2.494, 7.942, 20.621], [7.738, 4.46, 20.627], [2.49, 4.443, 20.616], [1.418, 8.155, 17.32], [10.224, 2.703, 22.378], [6.269, 7.951, 22.02], [3.606, 2.695, 20.907], [7.02, 6.474, 14.296], [4.086, 5.762, 10.944], [4.331, 5.82, 15.032], [8.904, 7.896, 16.904], [7.21, 0.335, 13.819], [0.883, 3.003, 17.906], [6.403, 7.926, 16.345], [5.872, 9.637, 13.866], [1.905, 8.629, 13.242], [7.987, 9.651, 16.959], [4.41, 1.361, 14.597], [3.789, 9.651, 18.671]]}, "run_times": ["melt and quench of 2 cells with the learned potential PET-MAD, 64 runs (156 atoms): 2,168 to 6,032 s each on 4 vCPUs (AMD EPYC, Intel Xeon).", "r²SCAN relaxation, 128 runs (156 atoms): 76 to 901 s each on 16 vCPUs (AMD EPYC, Intel Xeon).", "HSE06 single point, 4 runs (156 atoms): 387 to 695 s each on 16 vCPUs (AMD EPYC)."]}